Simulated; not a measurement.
{"material": "amorphous SiO₂/largely crystalline HfO₂ with an oxide layer of 50% Dy and 50% La, at 3.6×10¹⁴ cations/cm²", "family": "thinner and thicker dipole layers between amorphous silica and largely crystalline hafnia", "design": {"dopant": "La", "codopant": "Dy", "share": 50, "cations": 4}, "added_cations_1e14_per_cm2": {"Dy": 1.81, "La": 1.81}, "method": "Learned potentials made this structure. NEP89 quenched the two films, and PET-MAD relaxed them, and then, with every mass set to 25 u, melted the middle of the stack at 5000 K, held it at 3200 K for 4.5 ps, cooled it to 1400 K in 9 ps and then to 100 K, and relaxed it. r²SCAN in our DFT code at 500 eV (PAW, Γ point, dipole correction) then relaxed it for up to 12 steps, towards 0.12 eV/Å. Atoms tagged 0 stayed where the potentials put them, and those tagged 2 moved as one body. The undoped stacks' and crystalline oxides' values were calculated beforehand in our DFT code, with the same PAW files. A threshold shift is the vacuum step of a blank, which is the same stack with a layer of HfO₂, less this stack's. The learned potential is poor for open 4f shells, so it melted Y in place of Dy, and only the DFT relaxation tells the two apart. There Dy is trivalent, with its 4f electrons held in the core, so their levels are left out of the gap. The blank's layer has as many cations as this one. What HSE06 adds to the blank is taken from a blank with eight. No cell was tested for whether bonds still join the silica to the hafnia.", "check_against_measurements": "At this dose the method failed its check. With La, Al and Y, mean shifts from the blank were 0.165 V off, where predicting no shift gives 0.166, though the three came out in the measured order. From the stack with no layer, which wasn't the check's zero, they were 0.05 V off. The measured values were interpolated or scaled from other doses, and the other elements and quantities are unchecked at this one. Measured with Dy alone, in other stacks: about −0.25 V from a 1 nm cap, of which an unknown share reached the interface (Van Elshocht et al., Journal of Vacuum Science and Technology B 27, 209, 2009). Measured with La alone, in other stacks: −55 mV for each 10¹⁴/cm² (Suarez-Segovia et al., IEEE Electron Device Letters), and −0.35 V from a cap of unknown dose (Sato et al., VLSI Symposium 2008).", "limits": "There is no silicon channel, gate metal or fixed charge, and the layer was put at the interface by hand. The potentials have no explicit long-range electrostatics. PET-MAD's energies favour large dipoles more than r²SCAN's do, so it probably exaggerates differences between layers. The slab's free faces can set its gap. The melt's height is fixed by an assumed volume for each oxide, which the added thickness mostly repeats.", "note": "This is one small glass. Its step scatters from glass to glass by 0.6 to 1.2 V, depending on the layer, so only the mean of many is a prediction. A state's shares are as our DFT code divides it among the atoms, and another division would give other shares.", "caution": "Some of these results are doubtful; see the notes after them.", "zero_of_the_shifts": "The blank only adds HfO₂ to HfO₂, which should shift nothing, yet its vacuum step lies 0.21 ± 0.05 V from that of the stack with no layer, for an unknown cause. So the zero of these shifts is unsure by about that much, and those from the blank were mostly more negative than the measured ones.", "threshold_shift_of_all_cells_V": {"mean": -0.312, "standard_error": 0.072, "cells": 128, "mean_from_the_stack_with_no_layer": -0.099}, "r2SCAN": {"vacuum_step_hafnia_less_silica_eV": -1.32, "slab_gap_eV": 4.226, "highest_filled_state_shares": {"O": 0.96, "Si": 0.02, "Hf": 0.01, "La": 0.0, "Dy": 0.01}, "lowest_empty_state_shares": {"O": 0.39, "Si": 0.0, "Hf": 0.61, "La": 0.0, "Dy": 0.0}, "threshold_shift_V": -0.562, "largest_force_left_eV_per_angstrom": 0.112, "dopants": {"Dy": {"effective_coordination_number": 5.86, "oxygen_bond_angstrom": 2.281, "share_of_its_oxygens_on_Si": 0.27, "share_of_its_oxygens_on_Hf": 0.82}, "La": {"effective_coordination_number": 4.64, "oxygen_bond_angstrom": 2.391, "share_of_its_oxygens_on_Si": 0.44, "share_of_its_oxygens_on_Hf": 0.89}}, "Si_O_Si_bridges": 44, "oxygens_on_one_Si": 8, "O_O_bonds": 0}, "structure_from_the_learned_potentials": {"cell_angstrom": [10.5, 10.5, 28.0], "elements": "O O Si O O O O Si O O O Si O O O Si O Si Si O O O O O O O Si O Si Si O O O Si O O Si O Si O Si O O O O Si O O Si O Si O O O O Si O O Si O O Si Si O O Si Si O Si Si O O O Hf O Hf O Hf Hf Hf Hf Hf O O O O O Hf O O O O O O O Hf O Hf O Hf O Hf O O Hf O Hf O Hf O O O Hf O O O O Hf O O O O O Hf O Hf Hf O O O Hf O Hf O O O O Hf O Hf O O O O O La O O O O O Dy La Dy", "tags": "0111011001111001111101001101100101010000011001100000110001111011000011011112221212222212111212112221222111221211112221221212112112111111222221211111111111", "positions_angstrom": [[8.967, 6.445, 8.255], [7.11, 7.208, 15.213], [2.338, 2.894, 11.677], [4.988, 6.794, 9.811], [9.405, 0.626, 8.141], [6.003, 7.452, 12.173], [9.347, 4.825, 10.372], [9.169, 3.607, 6.386], [5.308, 5.463, 5.427], [4.349, 4.971, 14.752], [8.544, 7.553, 12.876], [7.49, 6.891, 11.838], [3.493, 7.933, 11.695], [7.286, 8.563, 8.019], [1.901, 3.538, 7.668], [0.646, 0.43, 12.059], [8.243, 0.375, 10.552], [2.043, 4.377, 9.045], [9.484, 10.448, 9.612], [2.757, 9.594, 9.806], [4.008, 9.13, 7.508], [3.64, 4.702, 9.195], [6.119, 5.39, 7.86], [0.86, 5.498, 8.928], [7.006, 0.877, 12.97], [9.712, 7.635, 15.238], [3.455, 10.267, 8.503], [8.465, 2.764, 11.755], [3.168, 9.462, 11.364], [6.698, 5.622, 6.308], [3.082, 10.198, 5.346], [0.311, 0.284, 10.483], [2.336, 0.606, 7.679], [8.306, 7.941, 14.435], [7.866, 4.524, 5.961], [1.301, 1.867, 12.299], [9.377, 0.523, 6.514], [7.292, 7.122, 5.952], [1.704, 3.716, 6.065], [3.676, 7.601, 5.212], [1.979, 0.696, 6.085], [9.906, 0.31, 13.038], [4.497, 10.399, 11.549], [3.804, 6.419, 7.392], [4.608, 0.813, 9.026], [3.532, 5.062, 13.349], [6.212, 1.914, 10.736], [8.884, 2.026, 6.062], [8.414, 7.812, 8.929], [9.402, 3.874, 7.971], [4.685, 5.792, 8.583], [0.396, 0.261, 5.937], [1.649, 3.658, 10.442], [2.708, 3.723, 13.026], [2.661, 4.949, 5.502], [9.754, 5.168, 8.876], [0.123, 4.007, 5.704], [9.887, 4.672, 12.968], [7.532, 1.446, 11.581], [4.321, 5.464, 12.005], [7.787, 7.361, 10.34], [7.172, 8.71, 6.385], [8.824, 4.335, 11.818], [3.668, 2.262, 11.067], [8.358, 9.813, 6.016], [4.127, 9.036, 5.891], [3.829, 6.07, 5.809], [2.122, 2.226, 5.509], [4.7, 6.911, 11.396], [4.792, 1.229, 10.593], [5.762, 9.239, 5.719], [9.581, 8.858, 9.284], [7.579, 1.635, 15.691], [9.419, 0.628, 14.964], [4.215, 8.644, 14.773], [3.892, 9.371, 21.253], [0.391, 5.49, 22.733], [2.14, 1.535, 22.356], [3.644, 6.881, 15.501], [7.388, 4.127, 21.263], [7.604, 2.918, 17.226], [2.141, 6.787, 22.361], [9.131, 5.538, 20.781], [7.393, 7.935, 22.788], [9.128, 0.287, 20.77], [0.39, 7.933, 22.784], [7.035, 6.621, 18.351], [0.39, 4.124, 21.258], [7.428, 9.505, 19.13], [5.818, 3.859, 17.088], [9.215, 9.977, 16.932], [5.643, 8.257, 20.972], [3.822, 0.965, 15.017], [2.139, 5.536, 20.778], [3.812, 4.403, 19.147], [0.468, 8.603, 17.024], [7.388, 2.682, 22.786], [7.39, 9.373, 21.253], [9.137, 3.011, 20.969], [8.924, 5.69, 18.636], [9.14, 8.257, 20.969], [0.389, 9.372, 21.254], [7.385, 0.24, 22.727], [0.364, 4.627, 18.998], [5.589, 5.256, 18.542], [0.422, 9.95, 18.952], [9.136, 1.536, 22.355], [5.639, 3.01, 20.972], [2.411, 0.4, 18.658], [5.642, 5.539, 20.779], [3.916, 9.588, 19.214], [9.479, 7.415, 17.873], [0.303, 3.258, 17.158], [7.993, 9.528, 14.676], [3.892, 0.237, 22.726], [2.142, 3.008, 20.966], [0.391, 2.68, 22.778], [8.976, 0.355, 18.71], [5.638, 0.288, 20.768], [3.891, 7.932, 22.783], [9.438, 2.195, 18.152], [2.141, 8.258, 20.969], [9.037, 4.529, 16.944], [5.642, 6.786, 22.366], [5.915, 9.821, 16.819], [5.596, 0.115, 18.592], [5.638, 1.533, 22.356], [0.624, 10.068, 15.266], [7.117, 1.48, 18.524], [0.382, 0.24, 22.726], [2.617, 9.883, 15.076], [1.779, 2.084, 17.726], [2.183, 5.634, 18.545], [1.759, 4.715, 16.664], [4.101, 6.285, 17.402], [2.378, 9.79, 17.037], [7.387, 5.49, 22.743], [9.139, 6.788, 22.365], [3.887, 2.68, 22.785], [3.89, 4.124, 21.26], [2.137, 0.285, 20.773], [2.485, 6.22, 13.792], [3.89, 5.49, 22.735], [7.414, 4.24, 19.125], [4.183, 1.447, 18.134], [0.329, 5.696, 14.64], [1.952, 9.893, 12.409], [10.34, 2.398, 15.452], [1.844, 7.686, 15.702], [1.518, 7.384, 18.313], [7.492, 5.282, 12.023], [6.0, 0.079, 14.688], [3.726, 2.951, 16.408], [7.51, 8.316, 17.077]]}, "structure_after_r2SCAN": {"cell_angstrom": [10.5, 10.5, 28.0], "elements": "O O Si O O O O Si O O O Si O O O Si O Si Si O O O O O O O Si O Si Si O O O Si O O Si O Si O Si O O O O Si O O Si O Si O O O O Si O O Si O O Si Si O O Si Si O Si Si O O O Hf O Hf O Hf Hf Hf Hf Hf O O O O O Hf O O O O O O O Hf O Hf O Hf O Hf O O Hf O Hf O Hf O O O Hf O O O O Hf O O O O O Hf O Hf Hf O O O Hf O Hf O O O O Hf O Hf O O O O O La O O O O O Dy La Dy", "tags": "0111011001111001111101001101100101010000011001100000110001111011000011011112221212222212111212112221222111221211112221221212112112111111222221211111111111", "positions_angstrom": [[8.967, 6.445, 8.255], [7.208, 7.136, 15.185], [2.366, 2.887, 11.664], [5.017, 6.816, 9.783], [9.405, 0.626, 8.141], [6.041, 7.429, 12.173], [9.354, 4.816, 10.366], [9.169, 3.607, 6.386], [5.308, 5.463, 5.427], [4.467, 4.969, 14.666], [8.614, 7.509, 12.841], [7.524, 6.858, 11.83], [3.534, 7.917, 11.677], [7.286, 8.563, 8.019], [1.901, 3.538, 7.668], [0.688, 0.41, 12.026], [8.269, 0.347, 10.541], [2.041, 4.377, 9.043], [9.509, 10.438, 9.6], [2.764, 9.574, 9.794], [4.008, 9.13, 7.508], [3.634, 4.714, 9.2], [6.119, 5.39, 7.86], [0.86, 5.498, 8.928], [7.066, 0.833, 12.952], [9.802, 7.602, 15.202], [3.455, 10.267, 8.503], [8.492, 2.738, 11.734], [3.198, 9.441, 11.34], [6.698, 5.622, 6.308], [3.082, 10.198, 5.346], [0.347, 0.291, 10.45], [2.336, 0.606, 7.679], [8.388, 7.884, 14.404], [7.866, 4.524, 5.961], [1.358, 1.836, 12.295], [9.377, 0.523, 6.514], [7.292, 7.122, 5.952], [1.704, 3.716, 6.065], [3.676, 7.601, 5.212], [1.979, 0.696, 6.085], [9.941, 0.278, 12.989], [4.515, 10.387, 11.531], [3.804, 6.419, 7.392], [4.608, 0.813, 9.026], [3.614, 5.052, 13.292], [6.241, 1.889, 10.734], [8.884, 2.026, 6.062], [8.414, 7.812, 8.929], [9.402, 3.874, 7.971], [4.685, 5.792, 8.583], [0.396, 0.261, 5.937], [1.657, 3.63, 10.429], [2.725, 3.744, 13.002], [2.661, 4.949, 5.502], [9.754, 5.168, 8.876], [0.123, 4.007, 5.704], [9.93, 4.622, 12.941], [7.566, 1.416, 11.568], [4.376, 5.434, 11.929], [7.795, 7.35, 10.336], [7.172, 8.71, 6.385], [8.848, 4.305, 11.808], [3.709, 2.272, 11.072], [8.358, 9.813, 6.016], [4.127, 9.036, 5.891], [3.829, 6.07, 5.809], [2.122, 2.226, 5.509], [4.745, 6.903, 11.371], [4.814, 1.222, 10.589], [5.762, 9.239, 5.719], [9.594, 8.847, 9.279], [7.672, 1.576, 15.654], [9.503, 0.581, 14.926], [4.356, 8.665, 14.707], [4.041, 9.366, 21.177], [0.54, 5.484, 22.657], [2.288, 1.529, 22.281], [3.797, 6.894, 15.426], [7.537, 4.122, 21.187], [7.754, 2.895, 17.146], [2.29, 6.781, 22.285], [9.28, 5.532, 20.706], [7.542, 7.929, 22.712], [9.277, 0.281, 20.694], [0.539, 7.927, 22.708], [7.196, 6.605, 18.29], [0.539, 4.118, 21.183], [7.582, 9.494, 19.063], [5.968, 3.841, 17.006], [9.357, 9.964, 16.882], [5.792, 8.251, 20.896], [3.922, 0.95, 14.971], [2.288, 5.531, 20.702], [3.967, 4.394, 19.064], [0.624, 8.6, 16.998], [7.537, 2.676, 22.71], [7.539, 9.368, 21.178], [9.286, 3.005, 20.894], [9.072, 5.665, 18.566], [9.288, 8.251, 20.893], [0.538, 9.366, 21.179], [7.534, 0.234, 22.652], [0.512, 4.61, 18.921], [5.745, 5.243, 18.452], [0.571, 9.931, 18.889], [9.285, 1.531, 22.28], [5.788, 3.005, 20.896], [2.571, 0.414, 18.589], [5.791, 5.533, 20.704], [4.063, 9.587, 19.137], [9.653, 7.395, 17.848], [0.44, 3.234, 17.081], [8.08, 9.466, 14.661], [4.041, 0.232, 22.65], [2.291, 3.002, 20.891], [0.54, 2.675, 22.703], [9.118, 0.357, 18.648], [5.786, 0.282, 20.692], [4.04, 7.926, 22.708], [9.586, 2.193, 18.104], [2.29, 8.252, 20.893], [9.185, 4.516, 16.867], [5.791, 6.78, 22.29], [6.065, 9.769, 16.778], [5.748, 0.103, 18.521], [5.787, 1.527, 22.28], [0.723, 10.036, 15.18], [7.271, 1.466, 18.452], [0.531, 0.234, 22.65], [2.709, 9.866, 15.007], [1.933, 2.096, 17.656], [2.334, 5.605, 18.462], [1.888, 4.699, 16.567], [4.252, 6.263, 17.31], [2.485, 9.831, 16.967], [7.536, 5.485, 22.668], [9.288, 6.782, 22.289], [4.036, 2.674, 22.71], [4.039, 4.118, 21.184], [2.286, 0.279, 20.698], [2.6, 6.238, 13.739], [4.039, 5.484, 22.659], [7.559, 4.221, 19.047], [4.34, 1.433, 18.052], [0.437, 5.697, 14.551], [1.982, 9.866, 12.377], [10.438, 2.35, 15.407], [2.008, 7.729, 15.636], [1.708, 7.36, 18.226], [7.518, 5.252, 12.025], [6.066, 0.016, 14.664], [3.871, 2.949, 16.326], [7.689, 8.3, 17.028]]}, "notes_on_the_results": {"known_limit": "Where our DFT code holds a lanthanide's 4f shell in the core, it uses pslibrary's PAW files with an added f projector. That projector was set by agreement with VASP, so a repeat in VASP isn't wholly independent. "}, "run_times": ["melt and quench of 2 cells with the learned potential PET-MAD, 64 runs (154 atoms): 1,974 to 5,751 s each on 4 vCPUs (AMD EPYC, Intel Xeon).", "r²SCAN relaxation in our DFT code, 128 runs (154 atoms): 101 to 719 s each on 16 vCPUs (AMD EPYC, Intel Xeon).", "HSE06 single point in our DFT code, 4 runs (154 atoms): 476 to 935 s each on 16 vCPUs (AMD EPYC, Intel Xeon)."]}